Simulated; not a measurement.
{"material": "Ga(010) on LiTaO₃(11−20) (lithium niobate structure)", "family": "metal films on oxides and halides", "design": {"metal": "Ga(010)", "substrate": "LiTaO3(11-20)"}, "interface": "Ga(010) on LiTaO₃(11−20) (lithium niobate structure)", "metal_structure": "α-gallium", "model": "A clean film on a clean face, at 0 K. It is strained to a common cell with at least six of its atoms to a layer, and never to a smaller one or a multiple of that, even where the two lattices match, so it usually meets the face at many different sites. The work of adhesion is the work to part them, or twice the metal's surface energy if that is less. The contact angle follows from it by the Young–Dupré equation.", "method": "r²SCAN+rVV10 with PAW, in the DFT code. The learned potential PET-MAD searched for the face's reconstruction and the film's placing, and DFT relaxed the lowest that it found, with the ceramic's lower half held and the film's outer layers rigid. There is no dipole correction. The search had left different reconstructions on the slab's top and its underside, and the film was laid on each. The first is the top's, and the second is the underside's, copied to the top. The work is counted from the more stable interface, which is the first, to the lower of the two bare slabs and of the two free films. The structures, the distances and the work before the sides relax are that interface's. The ceramic's surface energy is that of a slab with the lower of those two reconstructions on both sides, by r²SCAN+rVV10, with its own PAW datasets and a smooth cutoff centred on 540 eV. Each material's crystal, the ceramic's surface energy and the metal's were calculated once beforehand, and aren't among this design's timed runs. The crystals are from the DFT code, and a surface energy whose method isn't given above is from the DFT code.", "check_against_measurements": {"summary": "The work of adhesion was compared with published wetting, mostly read at second hand (Harding 1970, Ogino 1973, Li 1992, Gladkikh 2015, and others). Nearly all is of liquid drops, whose works were divided by 0.78, the median ratio of the liquids' measured tensions to the calculated surface energies. On 46 pairs, changes were 0.73 J/m² off, against 0.84 for predicting none, but changes of substrate alone were no better than predicting none, and Fe, Co and Ni on silica came out about 1 J/m² too low. So the least change is supported only for a change of metal. A single contact angle, fitted to all pairs, does better, at 0.60. Pairs that reacted in the laboratory were left out, though some are allowed here, such as Ti on MgO. The angle was not scored, and the height and the barrier are unchecked. Three pairs that were found later, on Y₂O₃ and BaTiO₃, were missed by 0.4 to 0.6 J/m², and leave those figures nearly as they are. Only 16 of the listed crystals were compared, so the rest are unchecked, as are films of Sb, Bi and compounds.", "properties": {"work of adhesion": {"bar": "missed, with an error in a change of 0.73 J/m² where at most 0.45 was allowed, and 73% of signs right where 80% were needed", "least_change_taken_as_resolved": "0.8 J/m²"}}, "failed": {"a work of adhesion's change between two substrates": "an error in a change of 0.68 J/m², against a bar of 0.45 and 0.60 for predicting no change"}}, "warnings": ["A barrier below about 1 eV may be no barrier at all, since r²SCAN's Fermi level stops near its own conduction edge, which lies up to 0.8 eV below HSE06's.", "There is no Hubbard U, and no spin unless the metal is a magnet, so electrons that pass to the oxide's cations are poorly described."], "caution": "Some of these results are doubtful; see the notes after them.", "work_of_adhesion_J_per_m2": 0.7, "work_to_part_J_per_m2": 0.7, "work_to_part_before_sides_relax_J_per_m2": 1.67, "work_to_part_by_PET_MAD_J_per_m2": null, "given_back_as_sides_relax_J_per_m2": null, "contact_angle_degrees": null, "metal_surface_energy_J_per_m2": 1.32, "ceramic_surface_energy_mean_of_both_faces_J_per_m2": 1.48, "first_layer_above_highest_ceramic_atom_angstrom": 1.62, "first_layer_to_nearest_ceramic_atom": {"Ga–O": {"least_angstrom": 1.91, "mean_angstrom": 2.43, "film_atoms": 12, "film_atoms_near_the_least": 7, "near_means_within_angstrom": 0.35}, "Ga–Li": {"least_angstrom": 2.97, "mean_angstrom": 3.28, "film_atoms": 12, "film_atoms_near_the_least": 7, "near_means_within_angstrom": 0.35}, "Ga–Ta": {"least_angstrom": 2.88, "mean_angstrom": 3.19, "film_atoms": 12, "film_atoms_near_the_least": 6, "near_means_within_angstrom": 0.35}}, "in_the_top_angstrom_of_a_cell_of_the_bare_face": "3 O, 2 Li and 1 Ta, for the reconstruction under the film", "area_angstrom2": 121.9, "film_principal_strains": [0.0216, -0.0068], "angle_as_laid_between_film_shortest_in_plane_bond_and_face_shortest_repeat_degrees": 22.9, "k_mesh": [3, 2, 1], "electron_barrier_with_HSE06_edges_eV": 0.97, "ceramic_HSE06_gap_on_its_mesh_eV": 5.5, "barrier_range_over_the_middle_atoms_eV": 0.8, "barrier_definition": "The bulk's HSE06 conduction edge, lined up on the electrostatic potential at the slab's middle atoms, less the slab's r²SCAN+rVV10 Fermi level. The range is the span of those atoms' line-ups. That span is between single sites of a thin, relaxed slab, and isn't the mean's error. In 173 test designs the innermost atoms alone moved the mean by at most about 0.25 eV.", "crystals": ["LiTaO₃ is indexed in R3c, with a = 5.116 Å, c = 13.763 Å, as DFT relaxed it. It started from the Crystallography Open Database's entry 2101846, which PET-MAD relaxed first.", "Ga is indexed in Cmce, with a = 4.461 Å, b = 7.564 Å, c = 4.491 Å, as DFT relaxed it."], "structure_relaxed_by_PET_MAD": {"cell_angstrom": [[-6.998, 5.435, 0.0], [-8.442, -10.87, 0.0], [0.0, 0.0, 32.321]], "elements": ["O", "O", "O", "O", "O", "O", "O", "O", "O", "Li", "Li", "Li", "Li", "Li", "Li", "Ta", "Ta", "Ta", "Ta", "Ta", "Ta", "O", "O", "O", "O", "O", "O", "O", "O", "O", "O", "O", "O", "O", "O", "O", "O", "O", "O", "Li", "Li", "Li", "Li", "Li", "Li", "Ta", "Ta", "Ta", "Ta", "Ta", "Ta", "O", "O", "O", "O", "O", "O", "O", "O", "O", "O", "O", "O", "O", "O", "O", "O", "O", "O", "Li", "Li", "Li", "Li", "Li", "Li", "Ta", "Ta", "Ta", "Ta", "Ta", "Ta", "O", "O", "O", "O", "O", "O", "O", "O", "O", "O", "O", "O", "O", "O", "O", "O", "O", "O", "Li", "Li", "Li", "Li", "Li", "Li", "Ta", "Ta", "Ta", "Ta", "Ta", "Ta", "O", "O", "O", "O", "O", "O", "O", "O", "O", "Ga", "Ga", "Ga", "Ga", "Ga", "Ga", "Ga", "Ga", "Ga", "Ga", "Ga", "Ga", "Ga", "Ga", "Ga", "Ga", "Ga", "Ga", "Ga", "Ga", "Ga", "Ga", "Ga", "Ga", "Ga", "Ga", "Ga", "Ga", "Ga", "Ga", "Ga", "Ga", "Ga", "Ga", "Ga", "Ga", "Ga", "Ga", "Ga", "Ga", "Ga", "Ga", "Ga", "Ga", "Ga", "Ga", "Ga", "Ga", "Ga", "Ga", "Ga", "Ga", "Ga", "Ga", "Ga", "Ga", "Ga", "Ga", "Ga", "Ga", "Ga", "Ga", "Ga", "Ga", "Ga", "Ga", "Ga", "Ga", "Ga", "Ga", "Ga", "Ga"], "positions_angstrom": [[-13.426, -5.289, 5.868], [-5.466, 0.146, 5.868], [-5.947, -5.289, 5.868], [-8.052, -0.55, 6.548], [-8.534, -5.984, 6.548], [-0.573, -0.55, 6.548], [-8.168, -8.505, 6.185], [-7.205, 2.365, 6.185], [-7.687, -3.07, 6.185], [-6.702, -1.518, 5.5], [-7.184, -6.953, 5.5], [-6.221, 3.917, 5.5], [-4.516, -5.701, 7.16], [-11.995, -5.701, 7.16], [-4.035, -0.266, 7.16], [-8.926, -2.094, 7.436], [-9.408, -7.529, 7.436], [-8.445, 3.341, 7.436], [-14.626, -4.715, 7.097], [-6.665, 0.72, 7.097], [-7.146, -4.715, 7.097], [-10.702, -1.953, 7.128], [-11.184, -7.388, 7.128], [-3.223, -1.953, 7.128], [-6.279, -6.158, 8.332], [-13.758, -6.158, 8.332], [-5.798, -0.723, 8.332], [-8.872, -3.904, 8.319], [-9.354, -9.339, 8.319], [-8.391, 1.531, 8.319], [-8.604, -1.261, 9.078], [-9.086, -6.696, 9.078], [-1.125, -1.261, 9.078], [-13.708, -3.633, 8.541], [-5.748, 1.802, 8.541], [-6.229, -3.633, 8.541], [-11.37, -4.957, 9.152], [-3.409, 0.478, 9.152], [-3.891, -4.957, 9.152], [-12.257, -2.41, 8.436], [-4.297, 3.025, 8.436], [-4.778, -2.41, 8.436], [-7.641, -2.754, 9.97], [-8.123, -8.188, 9.97], [-7.16, 2.681, 9.97], [-13.296, -5.142, 9.916], [-5.335, 0.293, 9.916], [-5.816, -5.142, 9.916], [-9.63, -4.906, 9.919], [-1.669, 0.529, 9.919], [-9.148, 0.529, 9.919], [-8.1, -10.352, 10.551], [-7.137, 0.518, 10.551], [-7.619, -4.917, 10.551], [-9.756, -3.256, 10.812], [-10.238, -8.691, 10.812], [-9.275, 2.178, 10.812], [-5.414, -6.737, 10.891], [-12.904, -6.732, 10.923], [-4.91, -1.317, 10.85], [-12.629, -4.032, 11.484], [-4.676, 1.39, 11.513], [-5.162, -4.013, 11.478], [-9.523, -0.501, 11.561], [-10.009, -5.965, 11.564], [-2.043, -0.509, 11.561], [-7.874, -7.745, 11.876], [-6.882, 3.169, 11.862], [-7.371, -2.204, 11.876], [-7.48, 0.03, 12.415], [-8.067, -5.447, 12.328], [-6.973, 5.427, 12.38], [-4.228, -5.519, 12.404], [-11.725, -5.51, 12.463], [-3.737, -0.036, 12.568], [-9.329, -2.244, 12.491], [-9.815, -7.692, 12.482], [-1.831, -2.257, 12.443], [-13.02, -2.446, 12.403], [-5.055, 2.984, 12.46], [-5.526, -2.388, 12.36], [-11.14, -2.139, 13.1], [-11.612, -7.656, 13.161], [-3.638, -2.129, 13.058], [-6.447, -5.971, 13.257], [-13.757, -5.993, 13.368], [-5.831, -0.519, 13.427], [-8.974, -3.983, 13.335], [-9.534, -9.469, 13.39], [-8.48, 1.449, 13.44], [-8.68, -1.241, 14.134], [-9.146, -6.696, 14.102], [-1.147, -1.312, 14.054], [-13.356, -3.174, 14.182], [-5.485, 2.151, 14.2], [-5.815, -3.168, 14.137], [-11.366, -5.05, 14.384], [-3.483, 0.183, 14.697], [-4.019, -5.146, 14.381], [-11.635, -2.398, 15.204], [-11.84, -7.898, 15.232], [-4.098, -2.272, 14.959], [-7.351, -2.382, 15.124], [-8.149, -8.123, 15.096], [-7.168, 2.807, 15.126], [-13.283, -5.08, 14.933], [-5.443, 0.309, 15.074], [-5.99, -5.037, 14.757], [-9.523, -4.881, 14.949], [-1.532, 0.408, 14.947], [-9.209, 0.524, 14.951], [-15.081, -4.747, 15.455], [-7.262, 0.812, 15.842], [-7.632, -4.412, 15.513], [-10.126, -3.408, 16.006], [-10.304, -8.917, 16.041], [-9.765, 2.161, 15.817], [-5.823, -6.308, 16.133], [-12.95, -6.519, 16.123], [-5.528, -1.332, 16.065], [-17.009, -3.922, 17.909], [-13.592, -0.831, 17.898], [-18.645, -8.892, 17.663], [-13.258, -6.621, 17.994], [-9.946, -3.301, 17.901], [-16.07, -10.202, 17.919], [-16.264, -6.483, 17.532], [-13.013, -3.582, 17.652], [-18.295, -11.514, 17.556], [-19.78, -3.99, 17.609], [-16.378, -0.651, 17.584], [-20.949, -7.531, 17.878], [-15.12, -2.412, 19.208], [-12.074, 0.947, 19.179], [-18.292, -5.753, 19.251], [-11.427, -5.018, 19.221], [-7.934, -1.651, 19.177], [-14.616, -8.405, 19.239], [-14.768, -4.927, 19.185], [-11.577, -1.725, 19.197], [-17.121, -8.101, 19.436], [-18.057, -2.114, 19.248], [-14.858, 1.172, 19.158], [-20.862, -5.546, 19.385], [-14.795, -5.552, 21.614], [-11.981, -1.929, 21.614], [-17.609, -9.175, 21.614], [-18.294, -2.835, 21.614], [-15.48, 0.789, 21.614], [-21.108, -6.458, 21.614], [-17.473, -5.389, 21.614], [-14.659, -1.766, 21.614], [-20.287, -9.012, 21.614], [-13.974, -8.106, 21.614], [-11.16, -4.483, 21.614], [-16.788, -11.73, 21.614], [-13.388, -3.74, 23.039], [-10.574, -0.117, 23.039], [-16.202, -7.364, 23.039], [-16.887, -1.023, 23.039], [-14.073, 2.6, 23.039], [-19.701, -4.646, 23.039], [-16.066, -3.577, 23.039], [-13.252, 0.046, 23.039], [-18.88, -7.201, 23.039], [-12.567, -6.295, 23.039], [-9.753, -2.672, 23.039], [-15.381, -9.918, 23.039], [-16.544, -4.193, 25.396], [-13.73, -0.57, 25.396], [-19.358, -7.817, 25.396], [-13.045, -6.911, 25.396], [-10.231, -3.288, 25.396], [-15.859, -10.534, 25.396], [-15.723, -6.748, 25.396], [-12.909, -3.124, 25.396], [-18.537, -10.371, 25.396], [-19.222, -4.03, 25.396], [-16.408, -0.407, 25.396], [-22.036, -7.654, 25.396], [-15.137, -2.382, 26.821], [-12.323, 1.242, 26.821], [-17.951, -6.005, 26.821], [-11.638, -5.099, 26.821], [-8.824, -1.476, 26.821], [-14.452, -8.722, 26.821], [-14.316, -4.936, 26.821], [-11.502, -1.313, 26.821], [-17.13, -8.559, 26.821], [-17.815, -2.219, 26.821], [-15.001, 1.405, 26.821], [-20.629, -5.842, 26.821]]}, "structure_relaxed_by_DFT": {"cell_angstrom": [[-6.998, 5.435, 0.0], [-8.442, -10.87, 0.0], [0.0, 0.0, 32.321]], "elements": ["O", "O", "O", "O", "O", "O", "O", "O", "O", "Li", "Li", "Li", "Li", "Li", "Li", "Ta", "Ta", "Ta", "Ta", "Ta", "Ta", "O", "O", "O", "O", "O", "O", "O", "O", "O", "O", "O", "O", "O", "O", "O", "O", "O", "O", "Li", "Li", "Li", "Li", "Li", "Li", "Ta", "Ta", "Ta", "Ta", "Ta", "Ta", "O", "O", "O", "O", "O", "O", "O", "O", "O", "O", "O", "O", "O", "O", "O", "O", "O", "O", "Li", "Li", "Li", "Li", "Li", "Li", "Ta", "Ta", "Ta", "Ta", "Ta", "Ta", "O", "O", "O", "O", "O", "O", "O", "O", "O", "O", "O", "O", "O", "O", "O", "O", "O", "O", "Li", "Li", "Li", "Li", "Li", "Li", "Ta", "Ta", "Ta", "Ta", "Ta", "Ta", "O", "O", "O", "O", "O", "O", "O", "O", "O", "Ga", "Ga", "Ga", "Ga", "Ga", "Ga", "Ga", "Ga", "Ga", "Ga", "Ga", "Ga", "Ga", "Ga", "Ga", "Ga", "Ga", "Ga", "Ga", "Ga", "Ga", "Ga", "Ga", "Ga", "Ga", "Ga", "Ga", "Ga", "Ga", "Ga", "Ga", "Ga", "Ga", "Ga", "Ga", "Ga", "Ga", "Ga", "Ga", "Ga", "Ga", "Ga", "Ga", "Ga", "Ga", "Ga", "Ga", "Ga", "Ga", "Ga", "Ga", "Ga", "Ga", "Ga", "Ga", "Ga", "Ga", "Ga", "Ga", "Ga", "Ga", "Ga", "Ga", "Ga", "Ga", "Ga", "Ga", "Ga", "Ga", "Ga", "Ga", "Ga"], "positions_angstrom": [[-13.426, -5.289, 5.868], [-5.466, 0.146, 5.868], [-5.947, -5.289, 5.868], [-8.052, -0.55, 6.548], [-8.534, -5.984, 6.548], [-0.573, -0.55, 6.548], [-8.168, -8.505, 6.185], [-7.205, 2.365, 6.185], [-7.687, -3.07, 6.185], [-6.702, -1.518, 5.5], [-7.184, -6.953, 5.5], [-6.221, 3.917, 5.5], [-4.516, -5.701, 7.16], [-11.995, -5.701, 7.16], [-4.035, -0.266, 7.16], [-8.926, -2.094, 7.436], [-9.408, -7.529, 7.436], [-8.445, 3.341, 7.436], [-14.626, -4.715, 7.097], [-6.665, 0.72, 7.097], [-7.146, -4.715, 7.097], [-10.702, -1.953, 7.128], [-11.184, -7.388, 7.128], [-3.223, -1.953, 7.128], [-6.279, -6.158, 8.332], [-13.758, -6.158, 8.332], [-5.798, -0.723, 8.332], [-8.872, -3.904, 8.319], [-9.354, -9.339, 8.319], [-8.391, 1.531, 8.319], [-8.604, -1.261, 9.078], [-9.086, -6.696, 9.078], [-1.125, -1.261, 9.078], [-13.708, -3.633, 8.541], [-5.748, 1.802, 8.541], [-6.229, -3.633, 8.541], [-11.37, -4.957, 9.152], [-3.409, 0.478, 9.152], [-3.891, -4.957, 9.152], [-12.257, -2.41, 8.436], [-4.297, 3.025, 8.436], [-4.778, -2.41, 8.436], [-7.641, -2.754, 9.97], [-8.123, -8.188, 9.97], [-7.16, 2.681, 9.97], [-13.296, -5.142, 9.916], [-5.335, 0.293, 9.916], [-5.816, -5.142, 9.916], [-9.63, -4.906, 9.919], [-1.669, 0.529, 9.919], [-9.148, 0.529, 9.919], [-8.1, -10.352, 10.551], [-7.137, 0.518, 10.551], [-7.619, -4.917, 10.551], [-9.756, -3.256, 10.812], [-10.238, -8.691, 10.812], [-9.275, 2.178, 10.812], [-5.399, -6.738, 10.858], [-12.888, -6.736, 10.873], [-4.899, -1.33, 10.799], [-12.626, -4.027, 11.458], [-4.682, 1.408, 11.47], [-5.169, -4.003, 11.449], [-9.529, -0.488, 11.539], [-10.0, -5.962, 11.537], [-2.049, -0.493, 11.542], [-7.869, -7.726, 11.831], [-6.883, 3.192, 11.807], [-7.372, -2.182, 11.838], [-7.475, 0.024, 12.428], [-8.093, -5.464, 12.338], [-7.0, 5.452, 12.429], [-4.256, -5.526, 12.374], [-11.728, -5.525, 12.462], [-3.77, -0.028, 12.574], [-9.323, -2.248, 12.493], [-9.797, -7.734, 12.505], [-1.816, -2.252, 12.44], [-13.033, -2.444, 12.398], [-5.07, 3.009, 12.449], [-5.533, -2.362, 12.359], [-11.143, -2.133, 13.071], [-11.618, -7.646, 13.122], [-3.629, -2.132, 13.026], [-6.434, -5.968, 13.226], [-13.755, -5.995, 13.327], [-5.769, -0.518, 13.345], [-8.951, -3.962, 13.314], [-9.487, -9.44, 13.412], [-8.439, 1.483, 13.422], [-8.672, -1.214, 14.082], [-9.153, -6.676, 14.062], [-1.132, -1.268, 13.998], [-13.377, -3.179, 14.134], [-5.504, 2.14, 14.138], [-5.817, -3.163, 14.104], [-11.388, -5.072, 14.375], [-3.502, 0.1, 14.722], [-4.025, -5.147, 14.324], [-11.661, -2.372, 15.195], [-11.77, -7.764, 15.183], [-4.07, -2.164, 14.944], [-7.394, -2.396, 15.13], [-8.322, -8.142, 15.154], [-7.172, 2.835, 15.084], [-13.335, -5.073, 14.944], [-5.515, 0.31, 15.068], [-6.008, -5.037, 14.744], [-9.574, -4.852, 14.938], [-1.609, 0.393, 15.013], [-9.256, 0.562, 14.918], [-15.092, -4.736, 15.474], [-7.288, 0.846, 15.792], [-7.644, -4.423, 15.482], [-10.127, -3.349, 15.941], [-10.317, -8.8, 15.918], [-9.804, 2.16, 15.792], [-5.784, -6.312, 16.085], [-12.996, -6.545, 16.072], [-5.641, -1.33, 15.988], [-17.16, -3.938, 17.827], [-13.672, -0.92, 17.829], [-18.793, -8.892, 17.655], [-13.379, -6.812, 17.926], [-10.002, -3.391, 17.872], [-16.083, -10.239, 17.869], [-16.266, -6.374, 17.468], [-13.02, -3.568, 17.555], [-18.307, -11.511, 17.539], [-19.816, -4.048, 17.53], [-16.364, -0.59, 17.556], [-21.076, -7.655, 17.794], [-15.27, -2.479, 19.187], [-12.144, 0.803, 19.233], [-18.303, -5.894, 19.222], [-11.66, -5.025, 19.198], [-7.941, -1.638, 19.127], [-14.594, -8.617, 19.259], [-14.696, -4.964, 19.134], [-11.617, -1.768, 19.126], [-17.07, -8.188, 19.276], [-18.033, -2.048, 19.188], [-14.809, 1.226, 19.086], [-20.83, -5.674, 19.291], [-14.769, -5.54, 21.572], [-11.955, -1.917, 21.572], [-17.583, -9.163, 21.572], [-18.268, -2.823, 21.572], [-15.454, 0.801, 21.572], [-21.082, -6.446, 21.572], [-17.447, -5.377, 21.572], [-14.633, -1.754, 21.572], [-20.261, -9.0, 21.572], [-13.948, -8.094, 21.572], [-11.134, -4.471, 21.572], [-16.762, -11.718, 21.572], [-13.362, -3.728, 22.996], [-10.548, -0.105, 22.996], [-16.176, -7.352, 22.996], [-16.861, -1.011, 22.996], [-14.047, 2.612, 22.996], [-19.675, -4.634, 22.996], [-16.04, -3.565, 22.996], [-13.226, 0.058, 22.996], [-18.854, -7.188, 22.996], [-12.541, -6.283, 22.996], [-9.727, -2.659, 22.996], [-15.355, -9.906, 22.996], [-16.519, -4.181, 25.353], [-13.705, -0.558, 25.353], [-19.333, -7.805, 25.353], [-13.02, -6.899, 25.353], [-10.206, -3.276, 25.353], [-15.834, -10.522, 25.353], [-15.698, -6.736, 25.353], [-12.884, -3.112, 25.353], [-18.512, -10.359, 25.353], [-19.197, -4.018, 25.353], [-16.383, -0.395, 25.353], [-22.011, -7.641, 25.353], [-15.112, -2.37, 26.778], [-12.298, 1.254, 26.778], [-17.926, -5.993, 26.778], [-11.613, -5.087, 26.778], [-8.799, -1.464, 26.778], [-14.427, -8.71, 26.778], [-14.291, -4.924, 26.778], [-11.477, -1.301, 26.778], [-17.105, -8.547, 26.778], [-17.79, -2.206, 26.778], [-14.976, 1.417, 26.778], [-20.604, -5.83, 26.778]]}, "notes_on_the_results": {"warnings": ["The first layer's atoms have moved sideways against one another by 0.7 Å in rms, so that layer has turned or rearranged under the rest of the film, and the results are for that structure.", "The film lies on a reconstruction that, when bare, is 0.21 J/m² above the other. The work to part assumes that the face has time to rebuild as it's bared, and would be 0.91 J/m² if it hadn't. A film that is laid cold may stay on the lower reconstruction, where it takes 0.45 J/m² to part.", "The face's reconstructions come from short searches, so the film or the bare face may prefer yet another.", "Ga(010) is a costly face of α-Ga (1.32 J/m², against 0.75 for (100) by the same method), so it overstates how strongly gallium can hold."], "why_null": "work_to_part_by_PET_MAD_J_per_m2 and given_back_as_sides_relax_J_per_m2 weren't calculated for the slabs that give the work to part. Values of contact_angle_degrees that aren't known to be sound are left out."}, "run_times": ["search of a film's placings with PET-MAD (192 atoms): 242 s on 16 vCPUs (Intel Xeon).", "r²SCAN+rVV10 relaxation of a slab, 5 runs (72 to 192 atoms): 105 to 966 s each on 16 vCPUs (AMD EPYC, Intel Xeon).", "r²SCAN+rVV10 single point of a bare slab, 2 runs (120 atoms): 191 to 307 s each on 16 vCPUs (Intel Xeon).", "r²SCAN+rVV10 single point of a bare film in the DFT code, 2 runs (72 atoms): 49 to 232 s each on 16 vCPUs (Intel Xeon).", "r²SCAN+rVV10 single point of a joined cell, 2 runs (192 atoms): 83 to 100 s each on 32 vCPUs (AMD EPYC).", "r²SCAN+rVV10 single point of a crystal (10 atoms): 14 s on 16 vCPUs (Intel Xeon).", "HSE06 single point of a crystal (10 atoms): 11 s on 16 vCPUs (AMD EPYC).", "search of a film's placings with PET-MAD (192 atoms): 442 s on 16 vCPUs (AMD EPYC).", "r²SCAN+rVV10 relaxation of a joined cell (192 atoms): 2,147 s on 32 vCPUs (Intel Xeon).", "r²SCAN+rVV10 relaxation of a bare slab, 2 runs (120 atoms): 351 to 1,556 s each on 16 vCPUs (Intel Xeon).", "r²SCAN+rVV10 relaxation of a bare film in the DFT code, 2 runs (72 atoms): 162 to 1,916 s each on 16 vCPUs (Intel Xeon)."]}